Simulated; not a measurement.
{"formula": "Sn2S3", "space_group": "Pnma", "property": "effective masses", "method": {"name": "r²SCAN+rVV10 without spin–orbit coupling or phonons, as the bare bands' conductivity masses, averaged over each edge's carriers at 300 K", "program": "The DFT code and BoltzTraP2 26.3.1", "known_error": "In our tests against HSE06 with spin–orbit coupling, r²SCAN's mean masses were 8% off for the electrons of 12 semiconductors and 13% off for the holes of nine, which were mostly too light."}, "notes": ["A carrier's mass is the harmonic mean over directions.", "The distance to the next band is the least at one k-point, among the states within 0.1 eV of the edge.", "Coordinates of k are in the reciprocal axes of the conventional cell."], "caution": "The crystal's structure or ground state is in some doubt; see the notes after the results.", "structure": {"cell": {"a": 8.974, "b": 3.758, "c": 14.083}, "sites": [["Sn", "4c", 0.0213, 0.25, 0.1683], ["Sn", "4c", 0.163, 0.25, 0.5517], ["S", "4c", 0.0199, 0.25, 0.3935], ["S", "4c", 0.1633, 0.25, 0.996], ["S", "4c", 0.2844, 0.25, 0.7122]], "relaxed_in": "r²SCAN+rVV10", "starting_structure": "a measured one from the Crystallography Open Database"}, "values": {"electron_mass_mₑ": 0.66, "electron_masses_by_direction_mₑ": {"along c": 0.44, "along b": 0.58, "along a": 1.8}, "electron_density_of_states_mass_mₑ": 2.2, "effective_density_of_conduction_states_at_300_K_per_cm3": 8.4e+19, "conduction_bottom_at": "zone-boundary point k = (0, 0.5, 0.5)", "distance_to_the_next_conduction_band_eV": 0.0, "hole_mass_mₑ": 0.88, "hole_masses_by_direction_mₑ": {"along a": 0.53, "along b": 0.97, "along c": 2.1}, "hole_density_of_states_mass_mₑ": 1.5, "effective_density_of_valence_states_at_300_K_per_cm3": 4.5e+19, "valence_top_at": "near k = (0.12, 0, 0.12)", "distance_to_the_next_valence_band_eV": 0.0}, "ground_state": {"method": "r²SCAN+rVV10", "program": "dft", "energy_above_hull_meV_per_atom": 0, "magnetic_order": "none"}, "notes_on_the_results": {"notes": ["Two bands meet at the conduction bottom.", "The remaining notes are on the crystal's structure and ground state.", "At its size, the gap in r²SCAN+rVV10 is typically 20 to 40% too narrow, by our tests, and can be under half the real one."]}, "run_times": {"this_property": ["r²SCAN+rVV10 single point with band energies, 6 runs (20 atoms, 48 k-points): from 10 s (bands at 36 k-points) to 74 s (bands at 320 k-points) on 16 vCPUs (AMD EPYC), summing to 3.8 min.", "r²SCAN+rVV10 single point with band energies (20 atoms, 48 k-points, bands at 1 k-point): 19 s on 4 vCPUs (AMD EPYC).", "BoltzTraP2, band interpolation and Boltzmann transport (20 atoms, 6 bands, 733 irreducible k-points): 24 s on 4 vCPUs (AMD EPYC).", "Together these used 63 vCPU-minutes."]}}